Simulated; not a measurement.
{"reaction": "[GaMe2(OH)]2 → 2 GaMe2(OH)", "what": "Splitting the dimer of hydroxodimethylgallium, in the gas", "ligands": {"Me": "methyl", "OH": "hydroxo"}, "about": "Each species is calculated as one uncharged molecule in vacuum, in its lowest form found, whatever its form in a real solid, liquid or vapour. Molecules are chosen to fill series, and some have never been made.", "series": ["Splitting the dimer of MMe2(OH), in the gas", "Splitting the dimer of Ga(OH)Z2, in the gas", "Splitting the dimer of GaMe2Z, in the gas"], "method": {"program": "The DFT code, in Gaussian basis sets, with all electrons and scalar relativity (X2C).", "structures": "Shapes, conformers and spins were searched with the learned potential OrbMol-v2. The lowest few of each spin were then relaxed in PBE0-D3(BJ), which also gave the harmonic vibrations. That used x2c-TZVPPall on C and H, and the energies' basis on other atoms.", "energies": "Single points on those structures, each with a search for lower electronic states, in x2c-TZVPPall (quadruple zeta from K on) with added diffuse functions, and with no counterpoise correction. Open shells are unrestricted, and so is a singlet where that lowers it. Each species has the spin that is lowest in ωB97M-V, which is the main method. ωB97M(2) is a double hybrid.", "CCSD(T)": "On restricted Hartree–Fock orbitals, in x2c-TZVPPall, plus MP2's change on going to x2c-QZVPPall with added diffuse functions. Hf to Hg instead have cc-pwCVTZ-PP and cc-pwCVQZ-PP, with core potentials. The valence is correlated, with any shells just under it, and the rest is frozen. It isn't extrapolated to a complete basis.", "thermal_terms": "An ideal gas at 1 bar, of rigid rotors with PBE0-D3(BJ)'s unscaled harmonic vibrations. The entropy of modes under about 100 cm⁻¹ is damped by Grimme's formula. Only one conformer counts, so entropies and free energies of floppy molecules are rough. All the methods share these terms, and the spin–orbit shift.", "charges_and_bond_orders": "Intrinsic charges and spin populations come from the DFT code's own form of intrinsic atomic orbitals, and bond orders are Wiberg–Mayer indices in similar orbitals.", "spin_orbit_coupling": "Only degenerate radicals' first-order lowering is counted, from their PBE0 orbitals, or for a free atom from the DFT code's built-in PBE atom."}, "check_against_measurements": "This reaction counts as unchecked, as the check had too few cases like it. On 20 measured enthalpies of splitting dimers (halides of Li, Na, K, Al, Ga, In, Sn and Fe, and Al2Me6), ωB97M-V is off by a mean of 5 kJ/mol (3.1%), and passes the marks that were set beforehand.", "check_of_the_search": "Of 139 random reactions that were searched again, with 2.5 times the effort and other random starts, 0 of 263 species and 2 of 32 saddles came out over 4 kJ/mol lower. The largest fall in a barrier was 41 kJ/mol (13%). The reaction enthalpies moved by a mean of 0.1 kJ/mol (0.04%). That leaves out 1 whose repeat hadn't ended.", "products_less_reactants": {"enthalpy_at_298_K_kJ_per_mol": {"ωB97M-V": 176.4, "PBE0-D3(BJ)": 171.5, "r²SCAN-D4": 178.7, "ωB97M(2)": 176.8, "CCSD(T)": 180.6}, "agreement": "The 5 values agree on its sign. They span 9 kJ/mol, or 5% of ωB97M-V's.", "its_parts_kJ_per_mol": {"ωB97M-V electronic energy": 182.7, "spin–orbit shift": 0.0, "PBE0-D3(BJ) zero-point energy": -8.0, "heating to 298 K": 1.7}, "PBE0-D3(BJ)_entropy_at_298_K_J_per_mol_K": 210, "ωB97M-V_Gibbs_energy_at_1_bar_kJ_per_mol": {"298 K": 114, "500 K": 71, "700 K": 29}, "D3(BJ)_dispersion's_part_of_PBE0's_value_kJ_per_mol": 16.2}, "ceilings_on_the_rate": {"method": "A rough ceiling, as no path was searched: the equilibrium constant, times the rate at which the two products would rejoin if every collision of hard spheres 5 Å across did so, and at most kT/h. A barrier to rejoining, a change of spin or the need to line up makes the real rate lower, perhaps by powers of ten. It's the forward rate alone, in the high-pressure limit, so a small molecule at a reactor's pressure can be far slower, and a surface far faster. The rates aren't checked against measurements, and an error of 10 kJ/mol changes one 8-fold at 300 °C. The methods share their entropies, whose error can be tenfold too, and isn't in the spread.", "200 °C": {"log10_of_the_rate_per_s": {"ωB97M-V": 0.9, "PBE0-D3(BJ)": 1.5, "r²SCAN-D4": 0.7, "ωB97M(2)": 0.9, "CCSD(T)": 0.5}, "spread_across_methods_in_powers_of_ten": 1.0, "in_ωB97M-V": {"set_by": "the products' parting", "ΔH_kJ_per_mol": 174, "log10_of_the_prefactor_of_exp(−ΔH/RT)_per_s": 20.1}}, "300 °C": {"log10_of_the_rate_per_s": {"ωB97M-V": 4.3, "PBE0-D3(BJ)": 4.7, "r²SCAN-D4": 4.1, "ωB97M(2)": 4.2, "CCSD(T)": 3.9}, "spread_across_methods_in_powers_of_ten": 0.8, "in_ωB97M-V": {"set_by": "the products' parting", "ΔH_kJ_per_mol": 173, "log10_of_the_prefactor_of_exp(−ΔH/RT)_per_s": 20.0}}, "400 °C": {"log10_of_the_rate_per_s": {"ωB97M-V": 6.6, "PBE0-D3(BJ)": 7.0, "r²SCAN-D4": 6.4, "ωB97M(2)": 6.6, "CCSD(T)": 6.3}, "spread_across_methods_in_powers_of_ten": 0.7, "in_ωB97M-V": {"set_by": "the products' parting", "ΔH_kJ_per_mol": 171, "log10_of_the_prefactor_of_exp(−ΔH/RT)_per_s": 19.9}}}, "species": [{"species": "[GaMe2(OH)]2", "name": "hydroxodimethylgallium dimer", "formula": "C4H14Ga2O2", "spin": "singlet", "starts_relaxed": {"by the learned potential": 64, "by DFT, until clearly higher": 3}, "in_PBE0-D3(BJ)": {"bonds_to_the_centre": [{"ligand": "Me", "count": 4, "distances_Å": {"Ga–C": 1.954}, "bond_order": 0.86, "relaxed_force_constant_N_per_m": 237, "ligand's_intrinsic_charge_e": -0.31}, {"ligand": "OH", "count": 2, "binds": "bridging", "distances_Å": {"Ga–O": [1.972, 1.973]}, "sum_of_those_bonds'_orders": 0.95, "ligand's_intrinsic_charge_e": -0.39}], "angles_degrees": {"C–Ga–C": [131], "C–Ga–O": [107, 108, 109], "O–Ga–O": [83]}, "distance_between_the_centres_Å": 2.961, "bond_order_between_the_centres": 0.04, "centre's_charge_e": {"intrinsic": 1.01, "Bader": 1.55}, "dipole_moment_D": 0.02, "highest_filled_level_eV": -7.3, "orbital_gap_eV": 6.78, "zero_point_energy_kJ_per_mol": 454.7, "entropy_at_298_K_J_per_mol_K": 508, "strongest_harmonic_infrared_bands_[cm⁻¹,km/mol]": [[458, 194], [511, 140], [760, 170], [864, 210], [3135, 100]], "atoms_Å": "Ga 0.000 0.000 0.000; C 1.321 -0.029 1.440; H 1.941 -0.925 1.382; H 0.838 -0.024 2.420; H 1.978 0.840 1.375; C -1.340 -1.321 -0.529; H -1.979 -1.587 0.314; H -1.977 -0.924 -1.322; H -0.871 -2.239 -0.890; O -0.826 1.792 -0.011; H -0.640 2.312 0.772; Ga 0.051 2.462 -1.645; C -1.261 2.516 -3.092; H -1.889 3.405 -3.014; H -0.774 2.540 -4.069; H -1.913 1.641 -3.052; C 1.400 3.764 -1.098; H 2.057 4.017 -1.933; H 2.018 3.362 -0.294; H 0.938 4.690 -0.749; O 0.864 0.665 -1.643; H 0.667 0.146 -2.423"}}, {"species": "GaMe2(OH)", "name": "hydroxodimethylgallium", "formula": "C2H7GaO", "spin": "singlet", "starts_relaxed": {"by the learned potential": 24, "by DFT, until clearly higher": 1}, "in_PBE0-D3(BJ)": {"bonds_to_the_centre": [{"ligand": "Me", "count": 1, "distances_Å": {"Ga–C": 1.944}, "bond_order": 0.88, "relaxed_force_constant_N_per_m": 244, "ligand's_intrinsic_charge_e": -0.29}, {"ligand": "Me", "count": 1, "distances_Å": {"Ga–C": 1.954}, "bond_order": 0.86, "relaxed_force_constant_N_per_m": 234, "ligand's_intrinsic_charge_e": -0.31}, {"ligand": "OH", "count": 1, "distances_Å": {"Ga–O": 1.796}, "bond_order": 0.87, "relaxed_force_constant_N_per_m": 343, "ligand's_intrinsic_charge_e": -0.46}], "angles_degrees": {"C–Ga–C": [131], "C–Ga–O": [112, 117]}, "centre's_charge_e": {"intrinsic": 1.06, "Bader": 1.47}, "dipole_moment_D": 1.89, "highest_filled_level_eV": -7.75, "orbital_gap_eV": 7.25, "zero_point_energy_kJ_per_mol": 223.3, "entropy_at_298_K_J_per_mol_K": 359, "strongest_harmonic_infrared_bands_[cm⁻¹,km/mol]": [[403, 86], [609, 46], [668, 102], [777, 53], [831, 102]], "atoms_Å": "Ga 0.000 0.000 0.000; C 0.017 -1.740 0.866; H 1.021 -2.158 0.943; H -0.617 -2.433 0.313; H -0.399 -1.650 1.872; C 1.455 1.198 -0.515; H 1.291 2.194 -0.100; H 1.487 1.298 -1.603; H 2.424 0.834 -0.175; O -1.669 0.552 -0.367; H -1.722 1.410 -0.788"}}], "notes_on_the_results": {"remarks": ["The dimer is bridged by 2 OH."]}, "run_times": ["search over shapes, conformers and spins, with the learned potential OrbMol-v2, 2 runs (11 to 22 atoms): 30 to 216 s each on 4 vCPUs (AMD EPYC).", "PBE0-D3(BJ) relaxations and vibrations, in the DFT code (22 atoms): 437 s on 8 vCPUs (AMD EPYC).", "single points in four functionals, with PBE0's charges and bond orders, in the DFT code (22 atoms): 144 s on 8 vCPUs (AMD EPYC).", "PBE0-D3(BJ) relaxations and vibrations, in the DFT code (11 atoms): 40 s on 4 vCPUs (AMD EPYC).", "single points in four functionals, with PBE0's charges and bond orders, in the DFT code (11 atoms): 62 s on 4 vCPUs (AMD EPYC).", "CCSD(T) in a triple-zeta basis, and MP2 in a quadruple-zeta one, in the DFT code (22 atoms): 23 s on one H200.", "CCSD(T) in a triple-zeta basis, and MP2 in a quadruple-zeta one, in the DFT code (11 atoms): 18 s on 16 vCPUs (AMD EPYC)."]}